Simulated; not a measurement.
{"formula": "Mo2CrB2", "space_group": "Immm", "property": "magnetic ordering temperature, exchange couplings and magnons", "method": {"name": "r²SCAN linear response, with a classical Monte Carlo", "program": "The DFT code and UppASD 6.0.2"}, "notes": ["The spins are turned slightly, with all the electrons free to relax, and the energy is mapped on E = −Σ J e·e over pairs of unit vectors, so a positive J favours parallel spins.", "The model leaves out anisotropy, which can hold a collinear order against a small gain.", "The Curie–Weiss temperature is much rougher than an ordering temperature, and can have the wrong sign where couplings compete.", "A coupling's neighbours are the number of such pairs that an atom of its first site has, on average.", "The remaining notes are on the crystal's structure and ground state.", "r²SCAN puts the magnetic metals Cr, Fe and Co too low in energy beside many of their compounds, so one that has been made can seem unstable, most of all where that element is among its competing phases."], "caution": "Some of these results are doubtful; see the notes after them.", "values": {"curie_temperature_K": null, "mean_field_temperature_K": null, "curie_weiss_temperature_K": 17, "model_keeps_the_order": false, "magnon_bandwidth_meV": null, "mean_spins_with_what_they_induce_μB": {"Cr": 0.26}, "chief_couplings": [{"pair": "Cr–Cr", "distance_Å": 3.07, "neighbours": 2, "J_meV": 0.68}, {"pair": "Cr–Cr", "distance_Å": 4.58, "neighbours": 8, "J_meV": 0.22}, {"pair": "Cr–Cr", "distance_Å": 4.75, "neighbours": 2, "J_meV": -0.1}, {"pair": "Cr–Cr", "distance_Å": 5.66, "neighbours": 4, "J_meV": 0.14}, {"pair": "Cr–Cr", "distance_Å": 7.21, "neighbours": 2, "J_meV": 0.14}, {"pair": "Cr–Cr", "distance_Å": 7.84, "neighbours": 4, "J_meV": 0.18}, {"pair": "Cr–Cr", "distance_Å": 8.14, "neighbours": 8, "J_meV": -0.06}]}, "structure": {"cell": {"a": 3.07, "b": 4.754, "c": 7.209}, "sites": [["Mo", "4i", 0, 0, 0.2936], ["Cr", "2b", 0, 0.5, 0.5], ["B", "4g", 0, 0.3091, 0]], "relaxed_in": "r²SCAN", "starting_structure": "a calculated one from the Alexandria database"}, "ground_state": {"method": "r²SCAN", "program": "dft", "energy_above_hull_meV_per_atom": 50, "magnetic_order": "ferromagnetic", "kind_of_order_is_decided_in_this_method": false}, "notes_on_the_results": {"notes": ["No d or f shell in it has a moment of over 0.25 μB, so the model takes the atoms with the largest moments for its spins. Such moments needn't act as rigid spins, so its temperatures may be far off.", "In this calculation it is a metal.", "All of one atom's couplings add up to: Cr +4.32 meV. The model fades them out between 12 and 24 Å, and each sum is of the faded ones, though the chief couplings are given whole.", "Cooled in UppASD, the model ends in a spiral with a period of about 29 Å, 0.19 meV per spin below this order. That gain is 8.3% of the cooled state's energy. In that state the Cr–Cr pairs at 8.14 Å that are parallel in this order have a mean cosine of 0.00, and the Cr–Cr pairs at 12.52 Å that are parallel in this order have a mean cosine of −0.87.", "In a classical Monte Carlo (UppASD) the cooled state orders at 15 K, against 18 K in mean field. Since that state isn't the collinear order that was calculated, neither of its temperatures is given as a value. Couplings from small turns may not hold so far from the calculated order, so they suggest only that turning some spins would lower it. Moments this small change their size as they turn, which the model leaves out, so the temperatures may be wrong by a factor of two or more.", "The response is on a k-mesh of 2,592 points, with a smearing of 0.1 eV.", "A metal's distant couplings converge slowly. In our test on 142 metals of up to 16 atoms, by the force theorem, a k-mesh 1.5 times as fine, with the couplings faded out by 36 Å, changed the mean-field temperature by a median 1%. It changed those stiffnesses and magnon speeds that we would give as values by a median 3%, and one in ten by over 14%, and it reversed the order's stability against small turns in 9 of the metals.", "The remaining notes are on the crystal's structure and ground state.", "The crystal lies 50 meV per atom above another structure of this formula, one from the Materials Project in space group P4/mbm.", "The magnetic order is undecided, since the lowest states are too close to rank with confidence. DFT often gives a metal weak moments that the real one lacks, so this one's may not be real."]}, "run_times": {"this_property": ["r²SCAN single point (5 atoms, 288 k-points, spin-polarised, light settings): 8 s on 4 vCPUs (Intel Xeon).", "r²SCAN single point with exchange couplings (5 atoms, 2,592 k-points, spin-polarised): 11 min on 4 vCPUs (Intel Xeon).", "UppASD, classical Heisenberg Monte Carlo temperature scan with the model's ground state (1 spin and 553 couplings per cell, supercells of some thousands of spins): 6.2 min on 2 vCPUs (AMD EPYC).", "Together these used 56 vCPU-minutes."]}}